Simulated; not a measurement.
{"formula": "Rb2WO4", "space_group": "C2/m", "property": "point defect", "of": {"defect": "F on O's site", "site": ["O", "4i", 0.4097, 0, 0.6472]}, "method": {"name": "r²SCAN supercell at one k-point, searched from several starting structures in PBEsol, relaxed in VASP, given its energies by single points in our DFT code, corrected for its size, and set against HSE06's band edges", "program": "VASP 6.6.1 for the supercells' structures, with our DFT code for their energies, our DFT code for the band edges and the permittivity, and pydefect 0.10.1 for the correction", "known_error": "Twenty donors' levels were 0.15 eV from measured ones on average, but the seven deeper than 0.1 eV were 0.4 off and the worst 1.4; formation energies were 0.5 eV off for Schottky and Frenkel pairs, nearly all in halides, and a like calculation of neutral oxygen vacancies was 0.8 eV off. All those tests but the oxygen vacancies' had VASP's energies for the supercells, and not our DFT code's. The cells weren't relaxed again in our DFT code, which would usually change the energies only slightly. A capture's relaxation and emission peak are more sensitive to that."}, "notes": ["Charges from +1 to −1 were calculated, in a supercell of 56 atoms whose images lie 10.1 Å apart. There, at one mean-value k-point, away from Γ, VASP relaxed twelve defect structures with PBEsol, and then, with r²SCAN, the best at each charge that the defect held. A relaxation stops, often at its first step in the second functional, once it is predicted to gain under 4 meV more in the first or 8 meV in the second, and that gain is counted. One that runs out of steps may have up to 50 meV left. The size correction (after Kumagai and Oba) uses a static permittivity of 5.0 to 8.0 by axis. Of three sites it is on the one that is lowest at a charge of +1, by 0.02 and 0.07 eV in PBEsol. Its other charges were started only there, and on another site its levels may differ.", "The remaining notes are on the crystal's structure and ground state.", "In a wide-gap oxide of Ti, V, Nb, Ta, Mo or W, the gap in r²SCAN is typically 0 to 15% below the measured edge of absorption, by our tests."], "caution": "Some of these results are doubtful; see the notes after them.", "values": {"host_band_gap_eV": 6.17, "stable_charges": [1, 0, -1], "transition_levels": [{"charges": "+1/0", "above_valence_band_eV": 4.05, "below_conduction_band_eV": 2.12}, {"charges": "0/-1", "above_valence_band_eV": 5.3, "below_conduction_band_eV": 0.88}], "formation_energy_with_fermi_level_at_valence_band_top_eV": {"+1": -2.39, "0": 1.66, "-1": 6.96}, "formation_energy_with_fermi_level_in_mid_gap_eV": 0.69, "growth_for_these_energies": {"favours_the_defect": "most", "chemical_potentials_from_elements_at_0_K_eV": {"F": -4.11, "O": -3.25}, "in_equilibrium_with": ["elemental W", "solid Rb₃WO₃F₃ from OQMD"]}, "unpaired_electrons": {"+1": 0, "0": 1, "-1": 0}, "capture_of_a_carrier": {"charge_before": 0, "captures": "hole", "zero_phonon_line_eV": 4.05, "relaxation_energy_eV": 1.66, "mean_phonon_energy_meV": 46, "huang_rhys_factor": 36.1, "classical_barrier_to_nonradiative_capture_eV": 0.86, "emission_peak_if_radiative_eV": 2.39, "emission_width_at_300_K_eV": 0.77}}, "structure": {"cell": {"a": 12.874, "b": 6.27, "c": 7.874, "beta": 115.82}, "sites": [["Rb", "4i", 0.0104, 0, 0.2368], ["Rb", "4i", 0.3444, 0, 0.2553], ["W", "4i", 0.3257, 0, 0.7774], ["O", "4i", 0.1746, 0, 0.6258], ["O", "4i", 0.4097, 0, 0.6472], ["O", "8j", 0.1421, 0.2681, 0.0782]], "relaxed_in": "r²SCAN", "starting_structure": "a measured one from the Crystallography Open Database"}, "ground_state": {"method": "r²SCAN", "program": "our DFT code", "energy_above_hull_meV_per_atom": 0, "magnetic_order": "none"}, "notes_on_the_results": {"notes": ["Aligned by the mean electrostatic potential, HSE06's valence-band top lies 0.71 eV below r²SCAN's, and its conduction-band bottom 0.23 eV above r²SCAN's, whose gap is 5.24 eV with the supercell's settings. These values leave out spin–orbit coupling, which hardly changes the ground state's gap. Unless it is said below, a deep level stays put while those edges move, so its depth changes by that edge's shift.", "The formation energies and levels are from single points in our DFT code with r²SCAN, at the same k-point, on the structures that VASP relaxed: the perfect cell's and the defect's at charges of +1, 0 and −1. The elements' energies are our DFT code's too, as the chemical potentials are. The structures, the spins, the orbitals that decide which states count and the relaxation that follows a capture are VASP's. So are r²SCAN's own gap and band edges above, and the energy by which the perfect crystal traps a carrier, which therefore compares only roughly with the energies here.", "At a charge of +1, it has 1 W at 1.90 Å, where O had 1 W at 1.78 Å. At a charge of 0, with one unpaired electron and 78% of the atoms' spin on one W, it has 1 W at 2.00 Å and 1 Rb at 2.72 Å, where O had 1 W at 1.78 Å and 1 Rb at 2.91 Å, and lies 0.3 Å off the site. At a charge of −1, it has 1 W at 2.13 Å and 2 Rb at 2.62 to 2.89 Å, where O had 1 W at 1.78 Å and 1 Rb at 2.82 Å, and lies 0.5 Å off the site.", "At a charge of 0 the defect can capture a hole from the valence-band top, which frees 4.05 eV. The atoms then move, by 5.5 amu^½ Å in mass-weighted distance, and give 1.66 eV to phonons, so the emission peaks at 2.39 eV. Of that relaxation, 0.41 eV is the correction for the cell's size, mostly for the ions' polarisation beyond it. The motion and its forces are only those within the cell. By the forces that set off that motion, the phonons' mean energy is 46 meV, and so the Huang–Rhys factor is 36. That makes the band 0.65 eV wide at half its height in the cold, and 0.77 eV at 300 K. The two states' parabolas cross 0.86 eV up, which is the classical barrier to capture without light. Any error in HSE06's gap passes into these energies. Stiff modes rule the phonons' mean energy, so the Huang–Rhys factor is a lower bound. The hole is taken from its band's edge, though by this method it first traps itself in this crystal, by 0.66 eV, which would lower the zero-phonon line by as much. In our tests in GaN, this method's emission peaks were 0.15 to 0.9 eV too low.", "F₂ and O₂ are taken as no richer than at 1000 K and 1 bar, and all else is at 0 K. With the Fermi level less than 2.39 eV above the valence-band top its energy is below zero, so it would form until it had pushed the Fermi level back.", "By this method, the last electron at a charge of −1 is bound hardly more deeply, if at all, than one that traps itself in the perfect crystal, which gains 0.80 eV with its self-interaction avoided. So it may belong or pass to the host, and that charge may not be stable. Only the nearest neighbours are listed, so longer bonds may be left out. In such a compound of W, HSE06's gap may be too wide as well as too narrow, and the levels' depths err with it. The edges' error also passes into the formation energies of charged states, and of those with a shallow or localised carrier."]}, "run_times": {"this_property": ["Our DFT code, r²SCAN single point (14 atoms, 36 k-points): 11 s on 4 vCPUs (Intel Xeon Platinum 8259CL).", "Our DFT code, HSE06 single point with band energies (14 atoms, 3×3×3 k-mesh, bands at 3 k-points): 88 s on 16 vCPUs (Intel Xeon).", "Our DFT code, r²SCAN single point with band energies (14 atoms, 75 k-points, bands at 4 k-points): 16 s on 4 vCPUs (Intel Xeon 6975P-C).", "Our DFT code, r²SCAN DFPT Γ-point phonons, permittivity and Born charges with their ground state (14 atoms, 36 k-points, further k-points of its own for the field's response): 51 s on 4 vCPUs (Intel Xeon 6975P-C).", "pydefect, finite-size charge corrections, 13 runs: 1 to 3 s each on 4 vCPUs, summing to 30 s.", "Our DFT code, r²SCAN single point, 4 runs (56 atoms, 1 k-point): from 17 s to 34 s (spin-polarised) on 4 vCPUs (Intel Xeon), summing to 93 s.", "Its runs, timed or not, include those on the perfect crystal, and any on an element, but not those behind its hull of competing phases."]}}